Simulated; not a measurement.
{"formula": "Hf7B6CN2", "space_group": "Cmmm", "property": "optical response and colour of a metal", "method": {"name": "r²SCAN", "program": "dft", "known_error": "In our tests on 21 metals, its reflectance near 633 nm missed the measured one by 4 percentage points in the median, but by 19 to 28 in copper, TiN and AuAl₂, and in an earlier test by 38 in VN."}, "notes": ["The spectrum is that of independent particles, without local fields or spin–orbit coupling. The free electrons' damping isn't calculated, but taken as 0.1 eV. The transitions between bands are smeared by 0.1 eV, and their lifetimes, which would smooth peaks and dips, are left out.", "A reflectance is a flat surface's at normal incidence, and the colour is that of its mirror reflection in daylight. They and ε are means over polarisations. The film is free-standing and has that mean ε, and the sunlight is AM1.5G. The sphere is far smaller than the wavelength, and a value for a range is a mean over photon energy. The dip is the lowest clear local minimum from 390 to 750 nm, and its place is only rough.", "The lowest plasmon is taken as the first energy at which ε₁ rises through zero with an ε₂ under 2, or under 5 if that zero is sharp. The strongest peak of energy loss can lie far higher. Over 8 eV ε₁ often grazes zero, so the plasmon can be many eV wide, and another zero could have counted. Its energy hasn't been tested against measurement."], "structure": {"cell": {"a": 3.177, "b": 33.939, "c": 3.385}, "sites": [["Hf", "2a", 0, 0, 0], ["Hf", "4i", 0, 0.1302, 0], ["Hf", "4i", 0, 0.2903, 0], ["Hf", "4j", 0, 0.4348, 0.5], ["B", "4j", 0, 0.1828, 0.5], ["B", "4j", 0, 0.2365, 0.5], ["B", "4j", 0, 0.345, 0.5], ["C", "2c", 0.5, 0, 0.5], ["N", "4i", 0, 0.0663, 0]], "relaxed_in": "r²SCAN", "starting_structure": "a calculated one, made by putting other elements into a structure from the Materials Project or the Crystallography Open Database and relaxing it with the learned potential PET-OMat"}, "values": {"unscreened_plasma_energy_of_free_electrons_eV": 3.45, "least_unscreened_plasma_energy_over_polarisations_eV": 1.87, "polarisation_of_plasmon_and_onset": "along a", "lowest_plasmon_eV": 21.82, "interband_onset_eV": null, "reflectance_percent": {"450 nm": 52, "550 nm": 47, "633 nm": 48, "650 nm": 50}, "permittivity_at_633_nm": {"ε1": 2.7, "ε2": 18}, "dip_in_reflectance": {"wavelength_nm": 580, "reflectance_percent": 47}, "interband_ε2": {"0.5 eV": 64, "0.75 eV": 37, "1 eV": 30, "1.25 eV": 23, "1.5 eV": 18, "2 eV": 18, "3 eV": 13, "5 eV": 7.2}, "colour_CIELAB": {"L*": 74, "a*": 2, "b*": -4, "C*": 4}, "sunlight_absorbed_by_an_opaque_piece_percent": 46, "daylight_through_a_10_nm_film_percent": 26, "width_of_hyperbolic_range_eV": 0.0, "absorption_of_a_small_sphere_in_water_um2_per_um3": {"400 to 700 nm": 14, "700 to 1350 nm": 6.4}, "mean_interband_ε2_from_800_to_2500_nm": 32}, "ground_state": {"method": "r²SCAN", "program": "dft", "energy_above_hull_meV_per_atom": 47, "magnetic_order": "none"}, "notes_on_the_results": {"notes": ["The free electrons' plasma energy is 3.45 eV (4.2 along a, 1.9 along b and 3.9 along c). The plasmon is given for light polarised along a, where the crystal conducts best. That polarisation's ε₁ first rises through zero at 1.36 eV, but with an ε₂ of 17 that is too damped to count as a plasmon. The lowest zero that is sharp, or has little loss, is the plasmon at 21.82 eV.", "For light polarised along a, the ε₂ of the transitions between bands is already over 1 at 0.3 eV, the lowest energy that is looked at, so no onset is given. A clear window, in which it stays under 1 just above the plasmon, is looked for only where the plasmon lies under 5 eV.", "At 633 nm, by axis, ε is 1.1 + 13i along a, 3.3 + 29i along b and 3.9 + 12i along c. Depending on the polarisation, it reflects 46% along a, 58% along b and 41% along c, a contrast of 17 points.", "The absorption of a small sphere of it in water has no strong, clear peak between 0.5 and 5 eV, but rises to 49 μm² per μm³ by 5 eV. The sphere's plasmon needs ε₁ near −3.5 and a small ε₂.", "From 2.16 eV to 3.93 eV, ε₁ is negative for one polarisation and positive for another, and that is the widest of several such stretches. But to count as hyperbolic it has to be larger in size than ε₂ in both, and no such range is 0.05 eV wide. Within that stretch it comes nearest at 2.36 eV, where ε is 7.5 + 13i along a, −6.5 + 23i along b and 6.6 + 12i along c."]}, "run_times": {"this_property": ["r²SCAN single point with independent-particle optics (16 atoms, 585 k-points, 204 bands, k·p interpolation between the k-points): 77 s on 16 vCPUs (AMD EPYC)."]}}